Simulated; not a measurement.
{"formula": "Sr2Cu(SeO3)3", "space_group": "P-1", "property": "electronic permittivity and Born charges", "method": {"name": "HSE06 perturbation theory, with the ions held, on the structure from r²SCAN, in its magnetic order", "program": "dft", "known_error": "In our tests of HSE06 on 15 magnetic insulators, beside four in which it gave no value or didn't finish, the electronic permittivity was typically 6% from the measured one, and no crystal's mean error was much over 10%, except in two compounds of Eu, whose values were 20 and 51% too high."}, "notes": ["The indices and the reflectance, at normal incidence, hold well below the gap and above the vibrations, and the polarisability is by Clausius and Mossotti's relation. A single permittivity is a mean over directions, and the single index and the reflectance follow from the mean electronic permittivity. The principal indices are listed lowest first, and the birefringence is their spread.", "Tensors have x along a and y in the plane of a and b, and a Born tensor is that of the atom at its site's listed position, with a row for each direction of the field. An element's sites are numbered in the structure's order.", "The structure's stability wasn't tested in HSE06.", "The remaining notes are on the crystal's structure and ground state.", "r²SCAN binds monovalent Cu in oxides too weakly against divalent Cu and the metal, by about 0.1 eV for each Cu atom in our test against measurement. So it makes Cu₂O unstable against CuO and Cu, though the real one is stable.", "r²SCAN can choose the wrong magnetic order, or give one to a crystal that really has none."], "caution": "Some of these results are doubtful; see the notes after them.", "structure": {"cell": {"a": 7.206, "b": 7.774, "c": 8.646, "alpha": 102.58, "beta": 105.24, "gamma": 96.37}, "sites": [["Sr", "2i", 0.1223, 0.4858, 0.3066], ["Sr", "2i", 0.2594, 0.911, 0.1088], ["Cu", "2i", 0.4122, 0.6588, 0.7511], ["Se", "2i", 0.1328, 0.9183, 0.7031], ["Se", "2i", 0.2741, 0.3677, 0.912], ["Se", "2i", 0.3982, 0.2024, 0.5305], ["O", "2i", 0.0164, 0.1303, 0.183], ["O", "2i", 0.0309, 0.2945, 0.8529], ["O", "2i", 0.1598, 0.7025, 0.6157], ["O", "2i", 0.2717, 0.591, 0.9067], ["O", "2i", 0.3152, 0.399, 0.5597], ["O", "2i", 0.3331, 0.3794, 0.1194], ["O", "2i", 0.3469, 0.9937, 0.8559], ["O", "2i", 0.3764, 0.7525, 0.3337], ["O", "2i", 0.4422, 0.1847, 0.3431]], "relaxed_in": "r²SCAN", "starting_structure": "a calculated one from the Materials Project"}, "values": {"electronic_permittivity": 3.21, "refractive_index": 1.79, "principal_refractive_indices": [1.768, 1.783, 1.822], "birefringence": 0.054, "reflectance_below_the_gap": 0.08, "electronic_polarisability_Å3_per_formula_unit": 22.7, "electronic_permittivity_tensor": [[3.18, 0, 0.01], [0, 3.22, -0.1], [0.01, -0.1, 3.23]], "born_charges_e": [{"site": "Sr1", "mean": 2.55, "tensor": [[2.68, 0.15, 0.28], [0.04, 2.47, -0.15], [0.14, 0.09, 2.51]]}, {"site": "Sr2", "mean": 2.71, "tensor": [[2.64, -0.09, -0.06], [0.06, 2.63, 0.17], [0.18, 0.02, 2.86]]}, {"site": "Cu", "mean": 2.14, "tensor": [[2.22, -0.01, -0.03], [-0.01, 2.15, -0.59], [-0.08, -0.62, 2.03]]}, {"site": "Se1", "mean": 2.4, "tensor": [[2.67, 0.07, -0.38], [0.12, 2.53, 0.71], [-0.19, 0.45, 2.02]]}, {"site": "Se2", "mean": 2.71, "tensor": [[2.13, 0.49, 0.57], [0.28, 3.13, -0.29], [0.41, -0.44, 2.88]]}, {"site": "Se3", "mean": 2.47, "tensor": [[2.4, -0.76, -0.07], [-0.77, 1.97, -0.18], [-0.11, 0.18, 3.05]]}, {"site": "O1", "mean": -1.6, "tensor": [[-2.02, -0.47, 0.73], [0, -1.36, 0.04], [0.21, 0.14, -1.43]]}, {"site": "O2", "mean": -1.65, "tensor": [[-2.32, -0.19, -0.23], [-0.53, -1.45, -0.07], [-0.72, -0.02, -1.18]]}, {"site": "O3", "mean": -1.66, "tensor": [[-1.57, 0.58, 0], [0.56, -2.1, -0.21], [0.2, -0.7, -1.31]]}, {"site": "O4", "mean": -1.72, "tensor": [[-1.23, -0.38, 0.1], [0.15, -2.72, 0.13], [0.09, 0.46, -1.22]]}, {"site": "O5", "mean": -1.67, "tensor": [[-1.42, 1.05, 0.04], [0.43, -2.1, -0.1], [0.11, -0.41, -1.48]]}, {"site": "O6", "mean": -1.68, "tensor": [[-1.29, 0.11, -0.4], [0.06, -1.0, 0.62], [0.01, 0.38, -2.75]]}, {"site": "O7", "mean": -1.62, "tensor": [[-1.66, 0.03, -0.53], [-0.39, -1.51, -0.51], [-0.3, 0, -1.68]]}, {"site": "O8", "mean": -1.61, "tensor": [[-1.78, -0.22, -0.64], [0.24, -1.26, 0.34], [-0.9, -0.08, -1.79]]}, {"site": "O9", "mean": -1.77, "tensor": [[-1.44, -0.36, 0.62], [-0.24, -1.36, 0.09], [0.95, 0.57, -2.51]]}]}, "ground_state": {"method": "r²SCAN", "program": "dft", "energy_above_hull_meV_per_atom": 3, "magnetic_order": "antiferromagnetic"}, "notes_on_the_results": {"notes": ["Where the gap without exact exchange is narrow or closed, as it is here, HSE06's electronic permittivity can be far off.", "The remaining notes are on the crystal's structure and ground state.", "Without a U, the gap in r²SCAN of a compound with moments on an open d shell can be several times too narrow."]}, "run_times": {"this_property": ["HSE06 single point (60 atoms, 12 k-points, spin-polarised): 3.4 min on 16 vCPUs (AMD EPYC).", "HSE06 DFPT permittivity and Born charges with their ground state (60 atoms, 12 k-points, further k-points of its own for the field's response, spin-polarised): 32 min on 32 vCPUs (AMD EPYC).", "Together these used 18 vCPU-hours."]}}